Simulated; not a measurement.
{"formula": "Ni2CoTi3(PO4)6", "space_group": "P1", "property": "magnetic ground state among collinear orders", "method": {"name": "r²SCAN+U (U = 2.4 eV on Ni, 2.3 eV on Co and 1.4 eV on Ti)", "program": "dft", "known_error": "On oxides and halides with a U in our tests, it told rightly whether a magnet has a net moment or is an antiferromagnet in 158 of 184, missed measured ordered moments by 0.3 μB on average, and gave an order to 10 of 11 that really have none. Its competing phases and elements may have used any of our builds. Put on one zero, their energies agreed within 0.13 meV per atom in nine of ten, but about one magnetic run in fifty ended in another state."}, "notes": ["The moments are spins alone, and a site's is that within a sphere whose radius is about 0.4 of its atom's shortest bond.", "A label such as Ni1 counts that element's sites, in the structure's order.", "In our tests on oxides, the gap in r²SCAN with a U missed measured ones by 0.5 eV on average, and was about as often too wide as too narrow.", "With a U, an order of the d orbitals can distort a crystal far more than it really does."], "caution": "Some of these results are doubtful; see the notes after them.", "structure": {"cell": {"a": 8.396, "b": 8.404, "c": 8.407, "alpha": 61.21, "beta": 61.19, "gamma": 61.26}, "sites": [["Ni", "1a", 0, 0, 0], ["Ni", "1a", 0.5001, 0.4987, 0.4994], ["Co", "1a", 0.1414, 0.1375, 0.1374], ["Ti", "1a", 0.3531, 0.3523, 0.3525], ["Ti", "1a", 0.6435, 0.6422, 0.6434], ["Ti", "1a", 0.856, 0.8556, 0.855], ["P", "1a", 0.0459, 0.7449, 0.4539], ["P", "1a", 0.2445, 0.543, 0.9508], ["P", "1a", 0.4544, 0.0442, 0.7449], ["P", "1a", 0.5432, 0.9492, 0.2452], ["P", "1a", 0.7465, 0.4535, 0.0446], ["P", "1a", 0.9503, 0.2447, 0.5424], ["O", "1a", 0, 0.8132, 0.6162], ["O", "1a", 0.045, 0.8991, 0.261], ["O", "1a", 0.0863, 0.7431, 0.9424], ["O", "1a", 0.1155, 0.3126, 0.494], ["O", "1a", 0.1806, 0.3915, 0.9809], ["O", "1a", 0.2445, 0.5858, 0.4412], ["O", "1a", 0.2614, 0.0429, 0.8992], ["O", "1a", 0.3126, 0.4944, 0.1157], ["O", "1a", 0.3918, 0.977, 0.1822], ["O", "1a", 0.4066, 0.5701, 0.7524], ["O", "1a", 0.4417, 0.243, 0.586], ["O", "1a", 0.4934, 0.1151, 0.3124], ["O", "1a", 0.5188, 0.8895, 0.6592], ["O", "1a", 0.5713, 0.7511, 0.4069], ["O", "1a", 0.5877, 0.4399, 0.2435], ["O", "1a", 0.6168, 0.9987, 0.8129], ["O", "1a", 0.6601, 0.5177, 0.8902], ["O", "1a", 0.7429, 0.9424, 0.086], ["O", "1a", 0.7516, 0.4062, 0.5712], ["O", "1a", 0.8136, 0.6168, 0.9985], ["O", "1a", 0.8907, 0.6592, 0.5186], ["O", "1a", 0.9016, 0.2614, 0.0422], ["O", "1a", 0.9425, 0.086, 0.7424], ["O", "1a", 0.9798, 0.1825, 0.3903]], "relaxed_in": "r²SCAN+U (U = 2.4 eV on Ni, 2.3 eV on Co and 1.4 eV on Ti)", "starting_structure": "a calculated one from the Materials Project"}, "values": {"magnetic_order": "ferrimagnetic", "kind_of_order_is_decided_in_this_method": false, "net_moment_μB_per_formula_unit": 1.0, "magnetisation_T": 0.027, "site_moments_μB": {"Ni1": 1.76, "Ni2": 1.76, "Co": -2.6}, "list_of_orders": [{"order": "spins opposed in none of the Co–Ni1 pairs at 2.83 Å, all of the Co–Ni2 pairs at 4.96 Å, all at 4.99 Å and half of the Ni1–Ni2 pairs at 6.00 Å", "energy_meV_per_magnetic_atom": -1.8}, {"order": "spins opposed in none of the Co–Ni1 pairs at 2.83 Å, none of the Co–Ni2 pairs at 4.96 Å, none at 4.99 Å and half of the Ni1–Ni2 pairs at 6.00 Å", "energy_meV_per_magnetic_atom": -1.6}, {"order": "spins opposed in none of the Co–Ni1 pairs at 2.83 Å, half of the Co–Ni2 pairs at 4.96 Å, all at 4.99 Å and 2/3 of the Ni1–Ni2 pairs at 6.00 Å", "energy_meV_per_magnetic_atom": -1.2}, {"order": "the ground state's order (spins opposed in all of the Co–Ni1 pairs at 2.83 Å, all of the Co–Ni2 pairs at 4.96 Å, all at 4.99 Å and none of the Ni1–Ni2 pairs at 6.00 Å)", "energy_meV_per_magnetic_atom": -1.0}, {"order": "parallel spins", "energy_meV_per_magnetic_atom": 0}]}, "ground_state": {"method": "r²SCAN+U", "program": "dft", "energy_above_hull_meV_per_atom": 28}, "notes_on_the_results": {"notes": ["By their coarse meshes of k-points, the list's energies can be several meV off.", "The crystal's structure is within 0.1 Å of space group R3.", "The crystal's relaxation began in space group R3 with 36 atoms in the primitive cell, and didn't keep that symmetry.", "The magnetic order is undecided, since the lowest states are too close to rank with confidence. One of them has opposed spins and no net moment, and the values are for another. Spins are opposed in all of the Co–Ni1 pairs at 2.83 Å.", "No state is clearly lower than this one, of those found from 31 collinear starts. The list's distances and energies, per Ni or Co atom, are from rougher runs with fewer k-points, on the structure relaxed from parallel spins. With the full k-points, and relaxed only where that promised a gain, this state lies 1.0 meV per Ni or Co atom below parallel spins. Relaxing this order promised next to no gain, so its structure is the one to which the parallel start relaxed. The list leaves out further states, from −1.2 up.", "The electrons with a U may settle in several states, and this is the lowest that a search found in this cell. The orbitals with a U have less symmetry than the starting structure, and the atoms were free to follow. A run that starts from free atoms' orbitals, with high parallel spins, ends instead in a metal. That lies 25 meV per atom above the lowest state that a search of the orbitals finds, with both on a starting guess that a learned potential had relaxed and DFT hadn't."]}}